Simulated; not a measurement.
{"formula": "KEuSiS4", "space_group": "P2_1", "property": "relaxed structure and ground state", "method": {"name": "r²SCAN+D4", "program": "dft", "in_general": "The crystal is relaxed with density functional theory in a plane-wave PAW code, using r²SCAN+D4, with spin. That is r²SCAN, a meta-GGA functional, with the D4 correction for dispersion forces. DFT starts from a learned potential's guess (PET-MAD or PET-OMat) where that lies near the starting structure, and from the starting structure too where the guess goes far. A few collinear magnetic orders are tried wherever a moment survives, and the relaxation keeps the starting symmetry unless such an order lowers it. All this is at 0 K, for perfectly ordered crystals, without zero-point energy, spin–orbit coupling or a Hubbard U. D4 adds an attraction between pairs of atoms, whose strength goes by their elements, their numbers of neighbours and their estimated charges, and a term for triples. For many elements the pairs' strength can change abruptly with the number of neighbours, which put steps of up to 40 meV per atom in the energies of their measured crystals as we scaled the cells. Such steps turned up with Be, Na, Mg, K, Ca, Cr, Mn, Fe, Co, Ni, Rb, Sr, Tc, Ru, Pd, In, Sn, Cs, Ba, Eu, Re, Os, Tl and Pb, though seldom with some of them. Smaller ones, of up to about 7 meV per atom, also turned up with some of the other elements, most often Mo and W.", "caveats": ["r²SCAN can make the volume of a compound of divalent Eu 5% too small. It also binds trivalent Eu too weakly, by about 0.6 eV for each Eu atom beyond its usual error, in our test against measurement.", "The ground state's runs didn't search the filling of the open d or f shell, so a state of lower energy, perhaps with a gap, may have been missed."]}, "notes": ["r²SCAN can make the volume of a compound of divalent Eu 5% too small. It also binds trivalent Eu too weakly, by about 0.6 eV for each Eu atom beyond its usual error, in our test against measurement.", "The dispersion term of r²SCAN+D4 can change abruptly with an atom's number of neighbours. As we scaled measured crystals' cells, this put steps of up to 12 meV per atom in the energies of some with K, and of up to 4 meV per atom in the energies of some with Eu. We didn't check this crystal or its elements' references for such a step. One could make its cell and energy wrong."], "caution": "Some of these results are doubtful; see the notes after them.", "structure": {"cell": {"a": 6.533, "b": 6.67, "c": 8.507, "beta": 107.56}, "sites": [["K", "2a", 0.2298, 0, 0.4343], ["Eu", "2a", 0.2661, 0.0283, 0.9446], ["Si", "2a", 0.2841, 0.4812, 0.1827], ["S", "2a", 0.0866, 0.4342, 0.9366], ["S", "2a", 0.0914, 0.4775, 0.3407], ["S", "2a", 0.4806, 0.7509, 0.7698], ["S", "2a", 0.4695, 0.7471, 0.2102]], "relaxed_in": "r²SCAN+D4", "starting_structure": "a measured one from the Crystallography Open Database", "before_relaxation": {"space_group": "P2_1", "cell": {"a": 6.426, "b": 6.582, "c": 8.566, "beta": 107.83}, "sites": [["K", "2a", 0.2251, 0, 0.434], ["Eu", "2a", 0.2701, 0.02, 0.9493], ["Si", "2a", 0.2835, 0.4871, 0.18], ["S", "2a", 0.0858, 0.441, 0.9343], ["S", "2a", 0.0884, 0.4863, 0.3355], ["S", "2a", 0.4795, 0.751, 0.7733], ["S", "2a", 0.4811, 0.7504, 0.2095]]}}, "values": {"volume_Å3_per_atom": 25.24, "density_g_per_cm3": 3.26, "formation_energy_eV_per_atom": -1.49, "band_gap_eV": 0.0, "magnetic_order": "ferromagnetic", "net_spin_moment_μB_per_formula_unit": 6.0, "largest_atomic_spin_moment_μB": 6.35}, "measured": ["Measured at 170 K: a = 6.426 Å, b = 6.582 Å, c = 8.566 Å and β = 107.83° (Evenson and Dorhout, Inorganic Chemistry, 2001; COD 4319634). The relaxed volume is 2.5% larger. In the measured cell, the relaxed fractional coordinates put every atom within 0.09 Å of its measured place."], "notes_on_the_results": {"notes": ["Relaxed KEuSiS₄: space group P2_1, 14 atoms in the primitive cell, 25.24 Å³ per atom, 3.26 g/cm³", "Neighbours: K has 8 S at 3.24 to 3.63 Å [1 more S at 4.27 Å]. Eu has 7 S at 2.84 to 2.98 Å. Si has 4 S (1 at 2.10, 2 at 2.12 and 1 at 2.13 Å) [SiS₄ tetrahedron, angles 103 to 114°]. S1 has 1 Si at 2.13 Å, 2 Eu at 2.85 and 2.94 Å and 1 K at 3.24 Å. S2 has 1 Si at 2.10 Å, 1 Eu at 2.84 Å and 3 K (1 at 3.24, 1 at 3.34 and 1 at 3.63 Å). S3 and S4 have 1 Si at 2.12 Å, 2 Eu at 2.87 to 2.98 Å and 2 K at 3.28 to 3.48 Å. The shortest Eu–Si distance is 3.44 Å and K–Si 3.80 Å.", "Formation energy: −1.490 eV per atom, from bcc K (space group Im-3m), distorted bcc Eu (space group Cmme, antiferromagnetic in r²SCAN+D4), Si (space group Fd-3m) and orthorhombic S₈ (space group Fddd).", "A moment of about 6 μB marks Eu as trivalent, or nearly so. The real trivalent ion has no moment in its ground state, since its orbital moment, which is left out here, cancels its spin. r²SCAN+D4 also puts its one empty majority-spin 4f level at or just above the Fermi level, which closes any real gap or makes it far too narrow.", "Magnetism: undecided, since the lowest states are too close to rank with confidence. One has opposed spins and no net moment, and the results here are for another, which is ferromagnetic, with a net moment of 6.00 μB per formula unit (μ₀M = 0.396 T). The moments within atomic spheres, whose radii are about 0.4 of each atom's shortest bond and so grow with it, are Eu 6.35, S1 −0.07, S2 −0.06, S3 −0.06, S4 −0.07 μB.", "This is the lowest state found from ten collinear starts. On the structure relaxed from parallel spins, rougher runs with fewer k-points give the states these energies in meV per Eu, by the share of Eu–Eu pairs that are opposed: parallel, 0; none at 4.43 Å, none at 5.11 Å, none at 6.53 Å and all at 8.03 Å, +0.2; half at 4.43 Å, half at 5.11 Å, none at 6.53 Å and half at 8.03 Å, +2.5; half at 4.43 Å, half at 5.11 Å, all at 6.53 Å and half at 8.03 Å, +5.0; all at 4.43 Å, all at 5.11 Å, none at 6.53 Å and none at 8.03 Å, +6.6. With the full k-points, and relaxed only where that promised a gain, the best other state lies 0.2 meV per Eu higher. The list leaves out further states, from +5.4 up.", "Band gap (r²SCAN+D4): none, or under 0.05 eV, as the valence and conduction bands touch or nearly do. They are at most 0.03 eV apart, and the search goes no further. The density of states at the Fermi level, averaged over about 0.1 eV, is 0.19 per eV per atom. Its spin polarisation is 100%, in favour of the majority spin. It is a half-metal: the minority spin has a gap of 3.90 eV, with the Fermi level 0.18 eV above the gap's lower edge. But r²SCAN puts europium's filled 4f states too high, which often closes a gap, and makes what is said of the two spins unreliable. The electrons here nearly fill whole bands, so the real crystal may well be a semiconductor."], "on_the_method": {"caveats": ["A moment of about 6 μB marks Eu as trivalent, or nearly so. The real trivalent ion has no moment in its ground state, since its orbital moment, which is left out here, cancels its spin. r²SCAN+D4 also puts its one empty majority-spin 4f level at or just above the Fermi level, which closes any real gap or makes it far too narrow.", "The density of states at the Fermi level, averaged over about 0.1 eV, is 0.19 per eV per atom. Its spin polarisation is 100%, in favour of the majority spin. It is a half-metal: the minority spin has a gap of 3.90 eV, with the Fermi level 0.18 eV above the gap's lower edge. But r²SCAN puts europium's filled 4f states too high, which often closes a gap, and makes what is said of the two spins unreliable."]}}, "run_times": {"this_calculation": ["r²SCAN+D4 single point (14 atoms, 24 k-points, spin-polarised): 35 s on 4 vCPUs (Intel Xeon).", "r²SCAN+D4 single point, 15 runs (spin-polarised): from 11 s to 62 s (both of those: 14 atoms, 96 k-points, light settings) on 16 vCPUs, summing to 6.6 min.", "r²SCAN+D4 relaxation (14 atoms, 120 k-points, spin-polarised, 6 steps): 3.6 min on 16 vCPUs (Intel Xeon).", "r²SCAN+D4 single point with band energies, 3 runs (14 atoms, 240 k-points, spin-polarised): from 47 s (bands at 217 k-points) to 78 s (bands at 29 k-points) on 16 vCPUs, summing to 3.0 min.", "Together these used 3.6 vCPU-hours."]}}